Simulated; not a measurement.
{"formula": "CuSbTe", "space_group": "C2/m", "property": "Mössbauer parameters", "of": {"nucleus": "121Sb"}, "method": {"name": "r²SCAN+rVV10", "program": "dft", "known_error": "In our tests its isomer shifts missed 16 measured ones by 0.5 mm/s on average, and its quadrupole couplings missed 83 measured ones of various elements, three of them Sb's, by 10% in the median."}, "notes": ["The parameters are for atoms at rest. Velocities are for the γ ray of 37.13 keV. The coupling is eQVzz, for the ground level's tabulated quadrupole moment Q of −543 mb (Stone, IAEA, INDC(NDS)-0833, 2021).", "The isomer shift is against InSb, from the density at the nucleus by a straight line that is fitted to the measured shifts of 16 sites. In our tests that line put InSb itself at +0.47 mm/s, and not at zero. How well it ranks similar crystals hasn't been tested.", "Spin–orbit coupling is left out, which can move the gradients at and beside Sb and Te. In our tests it moved some heavy elements' by next to nothing, and Bi's in Bi₂Se₃ by over half.", "Where the asymmetry is near 1, the signs and Vzz's axis say little.", "The remaining notes are on the crystal's structure and ground state.", "r²SCAN+rVV10 puts Cu's and Ag's filled d levels too high, so such a compound's gap is typically 0.6 to 1.1 eV too narrow, and can close."], "caution": "The crystal's structure or ground state is in some doubt; see the notes after the results.", "structure": {"cell": {"a": 11.599, "b": 4.25, "c": 6.975, "beta": 103.2}, "sites": [["Cu", "4i", 0.1875, 0, 0.4771], ["Sb", "4i", 0.2027, 0, 0.8648], ["Te", "4i", 0.4083, 0, 0.7013]], "relaxed_in": "r²SCAN+rVV10", "starting_structure": "a calculated one from the Alexandria database"}, "values": {"sites": {"Sb": {"isomer_shift_mm_per_s": -2.8, "quadrupole_coupling_mm_per_s": 8.51, "Vzz_1e21_V_per_m2": 19.4, "asymmetry": 0.97}}}, "ground_state": {"method": "r²SCAN+rVV10", "program": "dft", "energy_above_hull_meV_per_atom": 100, "magnetic_order": "none"}, "notes_on_the_results": {"notes": ["At Sb the asymmetry is so near 1 that the quadrupole coupling and Vzz have no sign.", "By Löwdin's projections, Sb's valence shell holds 1.82 s and 3.11 p electrons, of which the p orbital along the axis of Vzz holds 1.19 electrons, and the two across it 0.96 each on average. These counts move charge from anions to cations, so they compare only between sites with like neighbours, and to about 0.03 electron. In our tests such counts followed large changes of a gradient, but not always those of about 10%. In a few test crystals an s electron was worth about −19 mm/s of shift, and a p electron +1.", "The remaining notes are on the crystal's structure and ground state.", "The crystal's relaxation moved far from the starting structure.", "The crystal's relaxation began in space group P-1 with 6 atoms in the primitive cell, and ended within 0.03 Å of the higher symmetry of space group C2/m.", "Another structure of this formula, one built by analogy with a form of CuAsTe, in space group Pnma, lies 79 meV per atom below the crystal."]}, "run_times": {"this_property": ["r²SCAN+rVV10 single point with electric field gradients, 2 runs (6 atoms): 26 s (1,152 k-points) and 50 s (2,470 k-points) on 16 vCPUs (AMD EPYC).", "r²SCAN+rVV10 single point (6 atoms, 546 k-points): 23 s on 16 vCPUs (AMD EPYC).", "Together these used 26 vCPU-minutes."]}}